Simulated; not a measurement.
{"material": "amorphous Sb₃₃S₆₇", "nominal_atomic_percent": {"S": 67.0, "Sb": 33.0}, "how_its_cells_were_made": "A learned potential (a NEP) cooled 6 melts of about 100 atoms (starting temperature 1200 K) at 0.7 K/ps, under 0.3 GPa, and another, PET-MAD, annealed them. VASP, in r²SCAN+rVV10 without spin, then relaxed each glass's atoms and volume at 0 K. The melts were cooled under a load, which was chosen to bring six trial glasses near their measured densities. So fast a quench leaves more disorder than a real glass has, and the composition may really crystallise or unmix.", "cell": "Number 2 of 6. One cell's values scatter about the glass's.", "atoms_in_the_cell": {"S": 69, "Sb": 34}, "structure": {"method": "A learned potential's quench, last relaxed in r²SCAN+rVV10 by our DFT code.", "cubic_cell_side_angstrom": 14.086, "positions_angstrom": {"S": [[12.75, 12.98, 2.29], [10.69, 11.61, 13.8], [9.81, 3.34, 5.52], [2.9, 4.61, 7.42], [3.02, 2.82, 4.29], [10.73, 4.92, 8.27], [14.02, 7.42, 6.11], [2.81, 7.95, 13.24], [13.87, 4.29, 13.43], [13.06, 12.0, 11.17], [13.03, 0.86, 9.13], [1.72, 10.56, 6.73], [0.46, 4.22, 2.65], [1.6, 9.9, 10.31], [3.25, 10.72, 3.17], [9.03, 0.13, 1.08], [11.12, 6.85, 8.96], [5.57, 1.71, 0.57], [9.84, 10.31, 10.8], [3.41, 7.87, 5.19], [1.7, 1.24, 0.9], [9.53, 8.0, 8.37], [4.48, 0.78, 13.16], [12.05, 1.83, 3.07], [4.89, 9.54, 8.96], [4.4, 11.01, 12.45], [4.96, 10.38, 0.2], [3.11, 10.0, 1.28], [5.04, 4.94, 13.02], [3.94, 13.86, 3.8], [7.93, 12.45, 8.58], [13.48, 2.95, 5.92], [6.69, 1.2, 3.88], [7.81, 12.95, 12.14], [11.53, 3.28, 11.1], [9.73, 13.39, 4.34], [14.02, 0.88, 13.96], [13.05, 8.56, 12.58], [12.0, 6.52, 1.36], [14.02, 5.85, 10.25], [3.05, 13.9, 0.2], [2.04, 13.59, 10.92], [13.52, 13.04, 0.43], [6.11, 8.42, 3.47], [0.03, 7.81, 4.1], [2.53, 3.07, 10.7], [11.2, 12.0, 8.0], [0.09, 9.63, 1.33], [8.31, 2.19, 12.02], [7.26, 3.8, 8.47], [8.63, 5.73, 11.28], [8.5, 7.15, 0.54], [8.52, 9.9, 5.63], [9.64, 8.01, 13.14], [5.94, 1.1, 9.82], [13.55, 13.28, 5.73], [8.08, 10.94, 2.07], [7.7, 5.08, 2.58], [10.41, 3.74, 0.61], [5.8, 4.76, 5.3], [10.63, 6.83, 5.09], [2.23, 1.05, 7.7], [11.31, 10.24, 3.58], [5.36, 11.02, 5.94], [3.75, 5.78, 2.27], [6.14, 8.05, 11.85], [9.7, 1.52, 8.85], [3.42, 6.63, 9.97], [2.45, 12.65, 3.15]], "Sb": [[10.21, 12.23, 2.18], [2.21, 5.18, 4.16], [11.73, 0.16, 7.07], [5.02, 7.22, 0.02], [5.49, 4.01, 2.96], [12.29, 5.57, 12.03], [5.83, 13.83, 2.13], [1.94, 5.24, 11.64], [2.06, 8.17, 7.19], [11.97, 3.99, 4.25], [3.71, 8.83, 11.08], [13.82, 10.28, 3.63], [4.37, 3.01, 6.35], [9.9, 12.8, 10.05], [10.7, 9.0, 6.31], [12.34, 9.76, 10.56], [0.04, 1.15, 4.33], [10.5, 1.9, 13.09], [7.42, 1.34, 7.9], [6.18, 12.79, 10.32], [1.26, 11.59, 12.1], [8.99, 5.46, 6.38], [3.8, 11.41, 7.75], [8.54, 8.83, 3.38], [9.15, 1.42, 3.2], [8.14, 4.67, 0.15], [5.96, 5.74, 10.86], [5.71, 8.54, 5.89], [0.26, 6.08, 1.06], [0.8, 13.38, 8.77], [1.22, 3.12, 8.6], [9.15, 3.64, 10.16], [11.79, 8.91, 0.67], [8.59, 10.55, 13.1]]}}, "density": {"method": "The volume that VASP's r²SCAN+rVV10 gave after the learned potential's quench.", "known_error": "It was about 4% under the measured density in 32 chalcogenide glasses and films.", "g_per_cm3": 3.77}, "thermal_conductivity": {"method": "Calculated by the harmonic theory of Allen and Feldman, in r²SCAN+rVV10 without spin, by our plane-wave PAW DFT code. That relaxed the cell's atoms again at its volume, to 0.003 eV/Å, and found its force constants by perturbation theory, at 300 eV and Γ. They were interpolated to 4×4×4 wavevectors, with the long-ranged forces of the Born charges. A mode's diffusivity sums its couplings to the others by the heat flux, and we gave that sum's delta function a Gaussian's standard deviation of 0.5 meV, which is four spacings of the lower half of the modes. The modes have Bose–Einstein statistics, and the structure is frozen at every temperature. Anharmonicity, the long free paths of sound waves, any electrons' heat and a film's interfaces are left out.", "known_error": "It usually reads low, and it failed its check on changes. For about 35 chalcogenide glasses and films at room temperature, it gave a median of about 0.75 of the measured value, and 0.6 to 1.15 for eight in ten. Most bulk selenides read about 0.7, as did Ge₂Sb₂Te₅, the best-measured film, while one laboratory's films and two Te-rich glasses mostly read high. It followed the changes among bulk Ge–Ga–Se glasses, but among like tellurides it did worse than assuming none. Other temperatures are unchecked, and many such glasses soften or crystallise below 600 K.", "at_300_k_w_per_m_k": 0.198, "along_x_y_and_z_at_300_k_w_per_m_k": [0.201, 0.197, 0.197], "by_temperature_w_per_m_k": {"100 K": 0.157, "150 K": 0.178, "200 K": 0.189, "250 K": 0.195, "300 K": 0.198, "400 K": 0.202, "500 K": 0.204, "600 K": 0.205}}, "run_times": ["r²SCAN+rVV10 relaxation, perturbation theory with a field and Allen–Feldman sums in our DFT code (103 atoms): 564 s on 16 vCPUs (AMD EPYC)."]}